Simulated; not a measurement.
{"formula": "La6TiGe2S14", "space_group": "P3", "property": "relaxed structure and formation energy", "method": {"name": "r²SCAN", "program": "dft", "known_error": "On compounds other than oxides and halides in our tests, it missed measured formation enthalpies by 0.06 eV per atom and volumes by 1.6% on average. Its competing phases and elements may have used any of our builds. Put on one zero, their energies agreed within 0.13 meV per atom in nine of ten, but about one magnetic run in fifty ended in another state."}, "notes": ["A learned potential took the relaxation's first steps, and DFT finished it. No distortion of lower symmetry was looked for, except any that an order of spins or orbitals brings, so the crystal may be unstable against one.", "The hull is built from a list of measured and predicted phases of these elements, in the same method. Most of those were relaxed by a learned potential and then loosely by DFT, which in a few left the potential's cell as it was.", "In our tests the cohesive energies of 22 transition metals missed by 0.4 eV per atom on average, and a compound carries its elements' errors in proportion.", "A label such as La1 counts that element's sites, in the structure's order.", "Our list of phases has no other structure of this formula, so none was compared.", "Its gap is called direct or indirect in the zone of the magnetic cell, which is twice as large as the crystal's primitive cell and folds its bands.", "r²SCAN can choose the wrong magnetic order, or give one to a crystal that really has none."], "caution": "Some of these results are doubtful; see the notes after them.", "structure": {"cell": {"a": 10.375, "c": 5.858}, "sites": [["La", "3d", 0.1257, 0.3569, 0], ["La", "3d", 0.3558, 0.2299, 0.5042], ["Ti", "1a", 0, 0, 0.2345], ["Ge", "1b", "1/3", "2/3", 0.5814], ["Ge", "1c", "2/3", "1/3", 0.0895], ["S", "1b", "1/3", "2/3", 0.2095], ["S", "1c", "2/3", "1/3", 0.7173], ["S", "3d", 0.0865, 0.2417, 0.4707], ["S", "3d", 0.1083, 0.5877, 0.7297], ["S", "3d", 0.2417, 0.158, 0.001], ["S", "3d", 0.522, 0.1081, 0.2365]], "relaxed_in": "r²SCAN", "before_relaxation": {"source": "a guess, made by putting other elements into another crystal's structure, and relaxing or resizing it with learned potentials", "space_group": "P3", "cell": {"a": 10.394, "c": 5.853}, "sites": [["La", "3d", 0.1239, 0.3599, 0], ["La", "3d", 0.3587, 0.2331, 0.5072], ["Ti", "1a", 0, 0, 0.239], ["Ge", "1b", "1/3", "2/3", 0.5812], ["Ge", "1c", "2/3", "1/3", 0.0908], ["S", "1b", "1/3", "2/3", 0.2077], ["S", "1c", "2/3", "1/3", 0.7173], ["S", "3d", 0.0821, 0.2328, 0.4714], ["S", "3d", 0.1083, 0.5903, 0.7293], ["S", "3d", 0.2324, 0.1539, 0.0116], ["S", "3d", 0.5202, 0.1076, 0.2372]]}}, "values": {"formation_energy_eV_per_atom": -1.947, "energy_above_hull_meV_per_atom": 0, "cohesive_energy_eV_per_atom": 5.31, "band_gap_eV": 0.77, "gap_is_direct": false, "least_direct_gap_eV": 0.79, "density_g_per_cm3": 4.49, "volume_Å3_per_atom": 23.74, "magnetic_order": "antiferromagnetic", "kind_of_order_is_decided_in_this_method": true, "net_moment_μB_per_formula_unit": 0.0, "dimensions_of_bonding": 3, "is_polar": true, "nearest_neighbours_Å": {"Ge–S": 2.18, "Ti–S": 2.59, "La–S": 2.86}, "neighbours": {"La1": "8 S at 2.86 to 3.27 Å and 1 Ti at 3.53 Å", "La2": "8 S at 2.86 to 3.12 Å", "Ti": "6 S (3 at 2.59 and 3 at 2.60 Å) and 6 La (3 at 3.53 and 3 at 3.61 Å) [TiS₆ octahedron, angles 85 to 95°]", "Ge1 and Ge2": "4 S at 2.18 to 2.23 Å [GeS₄ tetrahedron, angles 106 to 113°]", "S1, S2, S4 and S6": "1 Ge at 2.18 to 2.23 Å and 3 La at 2.94 to 3.11 Å", "S3 and S5": "1 Ti at 2.59 to 2.60 Å and 4 La at 2.86 to 3.27 Å"}, "shortest_distances_of_other_pairs_Å": {"La–Ge": 3.74}, "lowest_mixture_of_other_formulas": [{"formula": "La2GeS5", "space_group": "P2_1/c", "share_of_atoms": 0.571, "formation_energy_eV_per_atom": -1.771, "structure_is_from": "the Materials Project"}, {"formula": "La2S3", "space_group": "Pnma", "share_of_atoms": 0.295, "formation_energy_eV_per_atom": -2.517, "structure_is_from": "the Materials Project"}, {"formula": "Ti7S12", "space_group": "P-1", "share_of_atoms": 0.118, "formation_energy_eV_per_atom": -1.574, "structure_is_from": "the Materials Project"}, {"formula": "Ge", "share_of_atoms": 0.015}], "energy_above_that_mixture_meV_per_atom": -7}, "notes_on_the_results": {"notes": ["Through its 8 S, each La shares faces with 2 La and 1 Ti, edges with 4 La and 1 Ge, and corners with 6 La, 1 Ti and 2 Ge. Through its 6 S, Ti shares faces with 6 La, and corners with 6 La. Through its 4 S, each Ge shares edges with 3 La, and corners with 6 La.", "The formation energy is relative to double hcp La, ω-Ti (lower in r²SCAN than its usual form), diamond Ge and orthorhombic S₈.", "The relaxed crystal is itself among the listed phases, one built by analogy with a form of Ho₆MnGe₂S₁₄.", "Without a U, the gap in r²SCAN of a compound with moments on an open d shell can be several times too narrow."]}, "run_times": {"relaxation_and_ground_state": ["The learned potential PET-MAD, first guess at the structure, which DFT may not use (23 atoms): 14 s on 4 vCPUs (Intel Xeon).", "r²SCAN single point, 2 runs (23 atoms): 29 s (36 k-points, light settings) and 46 s (24 k-points, spin-polarised) on 4 vCPUs (AMD EPYC).", "r²SCAN single point, 9 runs (spin-polarised): from 15 s (23 atoms, 36 k-points, light settings) to 47 s (46 atoms, 24 k-points, light settings) on 16 vCPUs (AMD EPYC), summing to 4.6 min.", "r²SCAN relaxation (23 atoms, 36 k-points, spin-polarised, 6 steps): 43 s on 16 vCPUs (AMD EPYC).", "r²SCAN single point with band energies, 2 runs (46 atoms, 4×4×4 k-mesh, spin-polarised): 3.4 min (bands at 41 k-points) and 3.8 min (bands at 56 k-points) on 16 vCPUs (AMD EPYC).", "Together these used 3.4 vCPU-hours."]}}